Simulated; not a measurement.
{"formula": "C10H10N2NaO4ReS2", "space_group": "P-1", "property": "Bader charges", "method": {"name": "r²SCAN+rVV10, with Bader's analysis of the density", "program": "our DFT code", "known_error": "In our tests on over 100 crystals, our DFT code's and VASP's mean charges of an element differed by 0.01 e in the median, and by about 0.3 e at most, in perchlorates, where our DFT code's match a calculation with all the electrons."}, "notes": ["Sites are numbered by element in the order of the structure's list, and are given only where an element's atoms differ by 0.05 e or more.", "A Bader charge is not an oxidation state: in a salt it's usually smaller, and in an alloy it also counts how the atoms share the space.", "Our own script averages the atoms' charges, and gives any maximum of the density on a bond between two like atoms of a non-metal or metalloid to those atoms.", "The values leave out spin–orbit coupling.", "The remaining notes are on the crystal's structure and ground state.", "The gap in r²SCAN+rVV10 is typically 20 to 30% too narrow, by our tests."], "structure": {"cell": {"a": 7.744, "b": 9.518, "c": 9.922, "alpha": 103.38, "beta": 110.99, "gamma": 99.8}, "sites": [["Na", "2i", 0.2084, 0.1332, 0.1387], ["Re", "2i", 0.395, 0.7986, 0.1696], ["C", "2i", 0.0785, 0.3181, 0.6597], ["C", "2i", 0.1186, 0.3639, 0.8141], ["C", "2i", 0.1531, 0.4126, 0.5942], ["C", "2i", 0.2344, 0.5091, 0.9062], ["C", "2i", 0.2529, 0.4874, 0.152], ["C", "2i", 0.2701, 0.5567, 0.6849], ["C", "2i", 0.2747, 0.0579, 0.4943], ["C", "2i", 0.3084, 0.6042, 0.8387], ["C", "2i", 0.34, 0.5729, 0.32], ["C", "2i", 0.4084, 0.2014, 0.5101], ["O", "2i", 0.1003, 0.965, 0.8827], ["O", "2i", 0.1654, 0.3536, 0.1052], ["O", "2i", 0.2184, 0.8855, 0.1577], ["O", "2i", 0.3912, 0.245, 0.3992], ["N", "2i", 0.2838, 0.5727, 0.0638], ["N", "2i", 0.4551, 0.722, 0.3473], ["H", "2i", -0.0145, 0.2062, 0.5894], ["H", "2i", 0.0588, 0.2886, 0.8623], ["H", "2i", 0.1842, 0.8993, 0.8962], ["H", "2i", 0.1269, 0.0103, 0.8115], ["H", "2i", 0.1194, 0.3755, 0.4735], ["H", "2i", 0.127, 0.0638, 0.44], ["H", "2i", 0.2223, 0.577, 0.3563], ["H", "2i", 0.2911, 0.9637, 0.4178], ["H", "2i", 0.3311, 0.6333, 0.6375], ["H", "2i", 0.426, 0.5089, 0.3805], ["S", "2i", 0.3175, 0.0267, 0.6764], ["S", "2i", 0.4555, 0.7864, 0.9579]], "relaxed_in": "r²SCAN+rVV10", "starting_structure": "a measured one from the Crystallography Open Database"}, "values": {"mean_charges_e": {"Na": 0.9, "Re": 1.95, "C": 0.32, "O": -1.16, "N": -1.27, "H": 0.18, "S": -0.34}, "charges_of_unlike_sites_e": {"C1": -0.05, "C2": -0.03, "C3": -0.04, "C4": 0.36, "C5": 1.48, "C6": -0.03, "C7": -0.14, "C8": -0.19, "C9": 0.33, "C10": 1.5, "O1": -1.22, "O2": -1.26, "O3": -0.9, "O4": -1.26, "H1": 0.03, "H2": 0.12, "H3": 0.59, "H4": 0.59, "H5": 0.06, "H6": 0.07, "H7": 0.08, "H8": 0.09, "H9": 0.08, "H10": 0.1}, "mean_basin_volumes_Å3": {"Na": 8.7, "Re": 13.9, "C": 9.1, "O": 17.7, "N": 12.2, "H": 5.3, "S": 27.0}}, "ground_state": {"method": "r²SCAN+rVV10", "program": "our DFT code", "energy_above_hull_meV_per_atom": 172, "magnetic_order": "none"}, "run_times": {"this_property": ["Our DFT code, r²SCAN+rVV10 single point with Bader charges (60 atoms, 72 k-points): 42 s on 16 vCPUs (AMD EPYC)."]}}